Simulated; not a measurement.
{"formula": "C16H18Se2", "space_group": "P-1", "property": "electric field gradients and quadrupole couplings", "method": {"name": "r²SCAN+rVV10", "program": "dft", "known_error": "In our tests on 74 crystals, 83 quadrupole couplings of various elements lay typically 10% from the measured ones, and within 25% four times in five, though small ones can be far off."}, "notes": ["The gradients are for atoms at rest. Vzz is the tensor's principal value of largest size. A coupling is the size of eQVzz/h, for the isotope's tabulated quadrupole moment Q (Stone, IAEA, INDC(NDS)-0833, 2021). A site's number counts its element's sites in the structure's order.", "Our tests had no ²H. Where water or a CH₃, NH₃ or NH₄ group turns, a measured coupling is an average, and can be far smaller.", "The remaining notes are on the crystal's structure and ground state.", "In a crystal of molecules, the gap in r²SCAN+rVV10 was typically 35 to 45% narrower than by G₀W₀ in our tests."], "caution": "Some of these results are doubtful; see the notes after them.", "values": {"sites": {"C1": {"Vzz_1e21_V_per_m2": 2.78, "asymmetry": 0.32}, "C2": {"Vzz_1e21_V_per_m2": 2.4, "asymmetry": 0.46}, "C3": {"Vzz_1e21_V_per_m2": 2.79, "asymmetry": 0.28}, "C4": {"Vzz_1e21_V_per_m2": 2.77, "asymmetry": 0.26}, "C5": {"Vzz_1e21_V_per_m2": 0.58, "asymmetry": 0.5}, "C6": {"Vzz_1e21_V_per_m2": 2.67, "asymmetry": 0.26}, "C7": {"Vzz_1e21_V_per_m2": 2.73, "asymmetry": 0.28}, "C8": {"Vzz_1e21_V_per_m2": 2.4, "asymmetry": 0.45}, "C9": {"Vzz_1e21_V_per_m2": 0.58, "asymmetry": 0.91}, "C10": {"Vzz_1e21_V_per_m2": 2.76, "asymmetry": 0.23}, "C11": {"Vzz_1e21_V_per_m2": 2.79, "asymmetry": 0.32}, "C12": {"Vzz_1e21_V_per_m2": 2.92, "asymmetry": 0.13}, "C13": {"Vzz_1e21_V_per_m2": 3.14, "asymmetry": 0.06}, "C14": {"Vzz_1e21_V_per_m2": 2.83, "asymmetry": 0.16}, "C15": {"Vzz_1e21_V_per_m2": 2.73, "asymmetry": 0.21}, "C16": {"Vzz_1e21_V_per_m2": 3.01, "asymmetry": 0.13}, "H1": {"Vzz_1e21_V_per_m2": 2.76, "asymmetry": 0.02, "Vzz_axis": "towards a neighbouring C", "isotope": "2H", "quadrupole_coupling_size_MHz": 0.191, "highest_NQR_line_MHz": 0.144}, "H2": {"Vzz_1e21_V_per_m2": 2.77, "asymmetry": 0.02, "Vzz_axis": "towards a neighbouring C", "isotope": "2H", "quadrupole_coupling_size_MHz": 0.191, "highest_NQR_line_MHz": 0.145}, "H3": {"Vzz_1e21_V_per_m2": 2.76, "asymmetry": 0.03, "Vzz_axis": "towards a neighbouring C", "isotope": "2H", "quadrupole_coupling_size_MHz": 0.191, "highest_NQR_line_MHz": 0.144}, "H4": {"Vzz_1e21_V_per_m2": 2.82, "asymmetry": 0.04, "Vzz_axis": "towards a neighbouring C", "isotope": "2H", "quadrupole_coupling_size_MHz": 0.195, "highest_NQR_line_MHz": 0.148}, "H5": {"Vzz_1e21_V_per_m2": 2.89, "asymmetry": 0.07, "Vzz_axis": "towards a neighbouring C", "isotope": "2H", "quadrupole_coupling_size_MHz": 0.2, "highest_NQR_line_MHz": 0.153}, "H6": {"Vzz_1e21_V_per_m2": 2.78, "asymmetry": 0.03, "Vzz_axis": "towards a neighbouring C", "isotope": "2H", "quadrupole_coupling_size_MHz": 0.192, "highest_NQR_line_MHz": 0.146}, "H7": {"Vzz_1e21_V_per_m2": 2.75, "asymmetry": 0.02, "Vzz_axis": "towards a neighbouring C", "isotope": "2H", "quadrupole_coupling_size_MHz": 0.19, "highest_NQR_line_MHz": 0.144}, "H8": {"Vzz_1e21_V_per_m2": 2.9, "asymmetry": 0.06, "Vzz_axis": "towards a neighbouring C", "isotope": "2H", "quadrupole_coupling_size_MHz": 0.2, "highest_NQR_line_MHz": 0.153}, "H9": {"Vzz_1e21_V_per_m2": 2.89, "asymmetry": 0.08, "Vzz_axis": "towards a neighbouring C", "isotope": "2H", "quadrupole_coupling_size_MHz": 0.2, "highest_NQR_line_MHz": 0.153}, "H10": {"Vzz_1e21_V_per_m2": 2.74, "asymmetry": 0.02, "Vzz_axis": "towards a neighbouring C", "isotope": "2H", "quadrupole_coupling_size_MHz": 0.189, "highest_NQR_line_MHz": 0.143}, "H11": {"Vzz_1e21_V_per_m2": 2.74, "asymmetry": 0.01, "Vzz_axis": "towards a neighbouring C", "isotope": "2H", "quadrupole_coupling_size_MHz": 0.189, "highest_NQR_line_MHz": 0.143}, "H12": {"Vzz_1e21_V_per_m2": 2.78, "asymmetry": 0.04, "Vzz_axis": "towards a neighbouring C", "isotope": "2H", "quadrupole_coupling_size_MHz": 0.192, "highest_NQR_line_MHz": 0.146}, "H13": {"Vzz_1e21_V_per_m2": 2.75, "asymmetry": 0.02, "Vzz_axis": "towards a neighbouring C", "isotope": "2H", "quadrupole_coupling_size_MHz": 0.19, "highest_NQR_line_MHz": 0.143}, "H14": {"Vzz_1e21_V_per_m2": 2.85, "asymmetry": 0.06, "Vzz_axis": "towards a neighbouring C", "isotope": "2H", "quadrupole_coupling_size_MHz": 0.197, "highest_NQR_line_MHz": 0.151}, "H15": {"Vzz_1e21_V_per_m2": 2.9, "asymmetry": 0.06, "Vzz_axis": "towards a neighbouring C", "isotope": "2H", "quadrupole_coupling_size_MHz": 0.2, "highest_NQR_line_MHz": 0.153}, "H16": {"Vzz_1e21_V_per_m2": 2.86, "asymmetry": 0.07, "Vzz_axis": "towards a neighbouring C", "isotope": "2H", "quadrupole_coupling_size_MHz": 0.197, "highest_NQR_line_MHz": 0.152}, "H17": {"Vzz_1e21_V_per_m2": 2.85, "asymmetry": 0.06, "Vzz_axis": "towards a neighbouring C", "isotope": "2H", "quadrupole_coupling_size_MHz": 0.197, "highest_NQR_line_MHz": 0.15}, "H18": {"Vzz_1e21_V_per_m2": 2.87, "asymmetry": 0.06, "Vzz_axis": "towards a neighbouring C", "isotope": "2H", "quadrupole_coupling_size_MHz": 0.198, "highest_NQR_line_MHz": 0.152}, "Se1": {"Vzz_1e21_V_per_m2": -61.6, "asymmetry": 0.49}, "Se2": {"Vzz_1e21_V_per_m2": -59.9, "asymmetry": 0.5}}}, "structure": {"cell": {"a": 8.173, "b": 8.717, "c": 10.582, "alpha": 83.42, "beta": 68.7, "gamma": 83.21}, "sites": [["C", "2i", 0.0261, 0.274, 0.4324], ["C", "2i", 0.0091, 0.5864, 0.6378], ["C", "2i", 0.0819, 0.772, 0.8969], ["C", "2i", 0.1225, 0.4677, 0.244], ["C", "2i", 0.1109, 0.7874, 0.44], ["C", "2i", 0.1926, 0.1951, 0.3822], ["C", "2i", 0.1827, 0.4957, 0.5899], ["C", "2i", 0.1945, 0.9037, 0.8589], ["C", "2i", 0.2154, 0.8833, 0.0936], ["C", "2i", 0.2426, 0.9744, 0.7263], ["C", "2i", 0.2555, 0.9588, 0.9525], ["C", "2i", 0.2876, 0.3876, 0.1951], ["C", "2i", 0.3231, 0.2504, 0.2648], ["C", "2i", 0.3499, 0.0968, 0.6852], ["C", "2i", 0.3582, 0.0849, 0.911], ["C", "2i", 0.4069, 0.1531, 0.7786], ["H", "2i", -0.0028, 0.7631, 1.0038], ["H", "2i", 0.0006, 0.7744, 0.8347], ["H", "2i", 0.0751, 0.8682, 0.145], ["H", "2i", 0.061, 0.8952, 0.3985], ["H", "2i", 0.0934, 0.575, 0.1905], ["H", "2i", 0.175, 0.3757, 0.6321], ["H", "2i", 0.1526, 0.7043, 0.362], ["H", "2i", 0.2213, 0.0886, 0.437], ["H", "2i", 0.194, 0.9314, 0.6554], ["H", "2i", 0.2435, 0.4984, 0.4793], ["H", "2i", 0.23, 0.8085, 0.4576], ["H", "2i", 0.256, 0.9519, 0.1554], ["H", "2i", 0.2859, 0.7679, 0.0916], ["H", "2i", 0.3879, 0.1486, 0.5814], ["H", "2i", 0.3884, 0.4324, 0.1038], ["H", "2i", 0.4008, 0.1297, 0.9845], ["H", "2i", 0.4518, 0.1871, 0.2291], ["H", "2i", 0.4876, 0.2505, 0.7487], ["Se", "2i", 0.2208, 0.5649, 0.8765], ["Se", "2i", 0.365, 0.5786, 0.6427]], "relaxed_in": "r²SCAN+rVV10", "starting_structure": "a measured one from the Crystallography Open Database"}, "ground_state": {"method": "r²SCAN+rVV10", "program": "dft", "energy_above_hull_meV_per_atom": 114, "magnetic_order": "none"}, "notes_on_the_results": {"notes": ["Where the asymmetry is near 1, Vzz's sign and axis say little.", "The remaining notes are on the crystal's structure and ground state.", "Its volume ends 8% smaller than in the measured structure from which it began. The calculation leaves out thermal and zero-point expansion."]}, "run_times": {"this_property": ["r²SCAN+rVV10 single point with electric field gradients (72 atoms, 72 k-points): 20 s on 16 vCPUs (AMD EPYC)."]}}